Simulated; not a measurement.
{"formula": "CsI", "space_group": "Pm-3m", "property": "the elastic constants, and the bulk, shear and Young's moduli", "method": {"name": "small strains, starting from the crystal as relaxed in vdW-DF-cx", "program": "VASP 6.6.1", "run_in": "vdW-DF-cx", "as_run": ["VASP strained the relaxed crystal, in vdW-DF-cx."], "in_general": "The cell is strained slightly along each independent direction, its atoms are relaxed, and the elastic constants are read from the stresses, in the ground state's own method and magnetic order. The moduli are Hill's means for a dense polycrystal at 0 K. They say how a perfect crystal gives at first, and nothing of when it yields or breaks. Our DFT code, VASP or ABINIT gives the forces and stresses, and our own scripts fit the constants to them. Outside our DFT code they also relax the atoms, and they correct VASP's stress for its cutoff."}, "notes": ["VASP strained the relaxed crystal, in vdW-DF-cx."], "structure": {"cell": {"a": 4.516}, "sites": [["Cs", "1a", 0, 0, 0], ["I", "1b", 0.5, 0.5, 0.5]], "relaxed_in": "vdW-DF-cx", "starting_structure": "a measured one from the Crystallography Open Database"}, "values": {"bulk_modulus_in_GPa": 13, "shear_modulus_in_GPa": 9, "Young's_modulus_in_GPa": 22}, "notes_on_the_results": {"notes": ["Elastic constants in GPa (atoms relaxed under strains of about 1%): C₁₁ = 25.1, C₁₂ = 6.6, C₄₄ = 8.6.", "A polycrystal, by Hill's mean: bulk modulus 12.8 GPa, shear modulus 8.8 GPa, Young's modulus 21.5 GPa, Poisson's ratio 0.22."]}, "run_times": {"this_calculation": ["The learned potential PET-OMat, finite-difference Hessian to precondition DFT's relaxation, 2 runs (2 atoms): 1 s each on 4 vCPUs (AMD EPYC).", "VASP, vdW-DF-cx relaxation in a fixed cell for the elastic constants, 2 runs (2 atoms, 256 k-points, 1 step): 13 to 24 s each on 16 vCPUs (AMD EPYC).", "Together these used 10 vCPU-minutes."]}}